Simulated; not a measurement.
{"material": "Sc₃RuC₄ on AlP(001)", "family": "metallic compounds on III–V and II–VI semiconductors", "design": {"semiconductor": "AlP", "face": "(001)", "contact": "Sc3RuC4"}, "name": "Sc₃RuC₄ on AlP(001)", "semiconductor": "AlP", "semiconductor_face": "(001)", "contact": "Sc3RuC4", "contact_structure": "relaxed from COD 4302610", "contact_space_group": "Immm", "spin": "none, so any magnetic order is left out", "terminating_element": null, "segregated_element": null, "method": "Periodic cells of alternating semiconductor and contact, each with two interfaces and its own orientation of the contact, which takes the strain. The learned potential PET-MAD chose each cell's endings and arrangement. Our DFT code then relaxed all but the semiconductor's middle in r²SCAN (PAW, 480 eV). A barrier joins r²SCAN's Fermi level to the bulk's HSE06 band edges through the electrostatic potential in that middle, with spin–orbit coupling in the valence edge. It and the interface energy are means of the cell's two interfaces. The interface energy is against the bulk semiconductor and the strained contact, whose strain energy is the learned potential's, at the chemical potentials given, which are in the middle of any range that is left free, and against the pure element for any added atoms. That with no reservoir has each cell at the potentials that favour it least, of those that the two crystals allow. A relaxation has settled once its forces are under 0.12 eV/Å and the next step promises under 0.03 eV, or once they are under 0.35 eV/Å and two steps have gained under 0.03 eV.", "check_against_measurements": {"summary": "This method failed its comparison with measurements on such contacts. Against 47 published barriers of cleanly laid contacts on III–V crystals, nearly all pure metals and two on an antimony-covered face, it was 0.30 eV off (root mean square), and 0.19 eV too low on average. The difference between two contacts on one crystal was 0.22 eV off, which is worse than the 0.17 eV of predicting none, though the difference between two semiconductors under one metal did beat that. These compounds, the ordered alloys and interface energies are unchecked. So these values are this method's, and aren't known to be a real contact's.", "properties": {}}, "notes": ["every interface is clean and at 0 K; the search lets the outer 3 to 4 Å of each crystal mix, which for a reactive metal can take up most or all of the contact, as that may be only 11 Å thick", "the search is short and can miss the lowest arrangement, and the barriers have no image lowering or band bending", "the k-mesh is shifted to leave out the zone's centre, so states at a band's very edge aren't sampled; a negative barrier means that the Fermi level lies in the band, and its size is rough", "VASP supplied the band edges' small steps from the k-mesh to the true extrema, and the spin–orbit shift"], "caution": "Some of these results are doubtful; see the notes after them.", "electron_barrier_eV": 0.3, "hole_barrier_eV": 1.96, "hse06_band_gap_eV": 2.26, "interface_energy_J_per_m2": 0.09, "interface_energy_with_no_reservoir_J_per_m2": 2.0, "values_are": "means over the cells", "cells_without_a_result": 0, "barrier_standard_error_eV": 0.15, "barrier_standard_error_is": "from the difference between a cell's two interfaces", "chemical_potentials_against_the_elements_eV": {"Al": -0.75, "P": -0.75, "Sc": -0.59, "Ru": -1.76, "C": -0.44}, "cells": [{"contact_face": "(001)", "contact_strains_percent": [4.5, -3.8], "area_angstrom2": 89.8, "formula": "C48Al48P54Ru12Sc50", "electron_barrier_eV": 0.21, "hole_barrier_eV": 2.05, "interface_energy_J_per_m2": 0.02, "rough_electron_barriers_at_the_semiconductors_upper_and_lower_faces_from_the_field_in_its_middle_eV": [0.37, 0.05], "depth_of_the_deepest_atom_whose_bonding_differs_from_the_bulks_angstrom": 4.1, "k_mesh": [4, 2, 1], "largest_force_eV_per_angstrom": 0.015, "relaxation_settled": true, "thickest_mixed_layer_angstrom": 2.3, "contact_atoms": 110, "contact_atoms_over_3.6_angstrom_from_the_semiconductors": 79, "structure_from_the_learned_potential": {"lattice_angstrom": [[7.738, 0.0, 0.0], [0.0, 11.608, 0.0], [1.581, -3.647, 38.603]], "species": ["C", "C", "C", "C", "C", "C", "C", "C", "C", "C", "C", "C", "Sc", "Sc", "Sc", "Sc", "Sc", "Sc", "Sc", "Sc", "Sc", "Sc", "Sc", "P", "P", "P", "P", "P", "P", "Sc", "Sc", "Al", "Al", "Al", "Al", "Al", "Al", "P", "P", "P", "P", "P", "P", "Al", "Al", "Al", "Al", "Al", "Al", "P", "P", "P", "P", "P", "P", "Al", "Al", "Al", "Al", "Al", "Al", "P", "P", "P", "P", "P", "P", "Al", "Al", "Al", "Al", "Al", "Al", "P", "P", "P", "P", "P", "P", "Al", "Al", "Al", "Al", "Al", "Al", "P", "P", "P", "P", "P", "P", "Al", "Al", "Al", "Al", "Al", "Al", "P", "P", "P", "P", "P", "P", "Al", "Al", "Al", "Al", "Al", "Al", "P", "P", "P", "P", "P", "P", "Al", "Al", "Al", "Al", "Al", "Sc", "Sc", "P", "P", "P", "P", "P", "P", "Sc", "Sc", "Sc", "Sc", "Sc", "Al", "Sc", "Sc", "Sc", "Sc", "Sc", "Sc", "C", "C", "C", "C", "C", "C", "C", "C", "C", "C", "C", "C", "Ru", "Ru", "Ru", "Ru", "Ru", "Ru", "Sc", "Sc", "Sc", "Sc", "Sc", "Sc", "C", "C", "C", "C", "C", "C", "C", "C", "C", "C", "C", "C", "Sc", "Sc", "Sc", "Sc", "Sc", "Sc", "Sc", "Sc", "Sc", "Sc", "Sc", "Sc", "C", "C", "C", "C", "C", "C", "C", "C", "C", "C", "C", "C", "Ru", "Ru", "Ru", "Ru", "Ru", "Ru", "Sc", "Sc", "Sc", "Sc", "Sc", "Sc"], "cartesian_positions_angstrom": [[0.595, 7.89, -13.941], [1.363, 9.035, -13.936], [6.573, 10.982, -13.916], [5.702, 9.784, -13.873], [1.372, 3.263, -13.916], [5.766, 3.992, -13.923], [3.132, 5.94, -13.898], [6.526, 5.192, -13.893], [0.646, 2.032, -13.875], [3.924, 7.132, -13.837], [3.971, 1.285, -13.831], [3.164, 0.116, -13.777], [6.176, 1.725, -13.436], [3.579, 3.62, -13.437], [0.943, 5.569, -13.361], [6.138, 7.461, -13.26], [3.511, 9.406, -13.19], [0.998, 11.34, -13.173], [6.03, 10.599, -11.813], [1.11, 2.768, -11.663], [6.117, 4.434, -11.651], [3.301, 6.265, -11.617], [3.657, 1.017, -11.508], [3.654, 3.679, -10.932], [6.404, 1.644, -10.9], [5.585, 6.852, -10.833], [0.888, 5.321, -10.726], [3.872, 10.017, -10.465], [0.176, 9.709, -10.307], [7.625, 7.28, -9.496], [0.208, 0.456, -9.292], [2.556, 2.046, -9.064], [5.731, 9.745, -8.945], [2.137, 9.694, -8.904], [5.136, 1.983, -8.888], [4.892, 5.863, -8.827], [2.347, 5.556, -8.816], [5.764, 3.938, -7.656], [1.846, 7.689, -7.592], [5.765, 7.792, -7.545], [5.909, 0.059, -7.534], [1.995, 11.614, -7.498], [1.948, 3.735, -7.451], [3.935, 0.016, -6.138], [3.9, 3.861, -6.153], [3.805, 7.731, -6.149], [0.07, -0.006, -6.087], [-0.055, 3.866, -6.196], [-0.039, 7.752, -6.113], [3.869, 1.935, -4.788], [3.869, 5.804, -4.788], [3.869, 9.673, -4.788], [0.0, 1.935, -4.788], [0.0, 5.804, -4.788], [0.0, 9.673, -4.788], [5.804, 9.673, -3.42], [5.804, 1.935, -3.42], [5.804, 5.804, -3.42], [1.935, 9.673, -3.42], [1.935, 1.935, -3.42], [1.935, 5.804, -3.42], [5.804, 11.608, -2.052], [5.804, 3.869, -2.052], [5.804, 7.738, -2.052], [1.935, 11.608, -2.052], [1.935, 3.869, -2.052], [1.935, 7.738, -2.052], [0.0, 7.738, -0.684], [0.0, 0.0, -0.684], [0.0, 3.869, -0.684], [3.869, 7.738, -0.684], [3.869, 0.0, -0.684], [3.869, 3.869, -0.684], [0.0, 9.673, 0.684], [0.0, 1.935, 0.684], [0.0, 5.804, 0.684], [3.869, 9.673, 0.684], [3.869, 1.935, 0.684], [3.869, 5.804, 0.684], [1.935, 5.804, 2.052], [1.935, 9.673, 2.052], [1.935, 1.935, 2.052], [5.804, 5.804, 2.052], [5.804, 9.673, 2.052], [5.804, 1.935, 2.052], [1.935, 7.738, 3.42], [1.935, 11.608, 3.42], [1.935, 3.869, 3.42], [5.804, 7.738, 3.42], [5.804, 11.608, 3.42], [5.804, 3.869, 3.42], [3.869, 3.869, 4.788], [3.869, 7.738, 4.788], [3.869, 0.0, 4.788], [7.738, 3.869, 4.788], [7.738, 7.738, 4.788], [7.738, 0.0, 4.788], [3.906, 5.796, 6.179], [3.866, 9.674, 6.135], [3.836, 1.941, 6.181], [7.819, 5.802, 6.165], [7.736, 9.673, 6.186], [7.657, 1.935, 6.164], [1.858, 1.969, 7.48], [5.881, 5.768, 7.483], [5.766, 9.674, 7.513], [1.967, 9.676, 7.513], [1.998, 5.797, 7.582], [5.746, 1.943, 7.587], [5.914, 7.693, 8.832], [1.806, 0.046, 8.835], [1.841, 3.82, 8.95], [2.081, 7.787, 8.975], [5.912, 3.92, 8.972], [5.646, 11.562, 8.985], [0.052, 8.346, 10.14], [7.675, 10.973, 10.144], [3.867, 3.866, 10.138], [4.105, 7.621, 10.31], [3.609, 0.093, 10.315], [6.655, 2.536, 11.049], [1.022, 5.102, 11.067], [3.439, 5.657, 11.677], [4.242, 2.057, 11.687], [0.241, 7.18, 12.172], [7.447, 0.494, 12.192], [2.576, 10.591, 12.221], [5.112, 8.721, 12.226], [7.71, 9.64, 12.962], [5.586, 5.981, 12.962], [2.096, 1.707, 12.963], [2.677, 7.877, 13.032], [5.006, 11.421, 13.039], [7.713, 3.837, 13.397], [2.589, 4.829, 14.459], [5.091, 2.849, 14.46], [0.076, 6.768, 14.703], [7.614, 0.908, 14.71], [2.528, 10.609, 14.756], [5.16, 8.677, 14.757], [4.783, 5.173, 15.123], [2.908, 2.496, 15.126], [5.597, 6.346, 15.209], [2.24, 7.082, 15.221], [2.092, 1.326, 15.213], [5.452, 0.586, 15.226], [0.352, 10.238, 15.268], [7.339, 9.035, 15.272], [2.966, 8.313, 15.27], [4.722, 10.966, 15.275], [7.288, 3.244, 15.335], [0.403, 4.427, 15.337], [6.385, 1.933, 16.883], [6.452, 7.696, 16.925], [3.85, 3.837, 16.794], [1.251, 11.584, 16.923], [3.851, 9.64, 16.945], [1.312, 5.746, 16.882], [3.826, 0.967, 16.858], [3.867, 6.711, 16.859], [1.28, 2.873, 16.87], [6.415, 10.62, 16.91], [1.282, 8.662, 16.909], [6.411, 4.81, 16.869], [5.524, 0.581, 18.473], [5.548, 6.354, 18.491], [2.964, 2.506, 18.462], [0.386, 10.233, 18.494], [2.982, 8.276, 18.497], [0.383, 4.431, 18.483], [7.31, 3.256, 18.484], [7.312, 9.049, 18.495], [4.732, 5.177, 18.472], [2.146, 1.327, 18.482], [4.716, 11.006, 18.49], [2.17, 7.097, 18.482], [5.126, 2.888, 19.216], [5.142, 8.667, 19.25], [2.567, 4.804, 19.216], [7.703, 0.954, 19.229], [2.553, 10.615, 19.248], [7.727, 6.73, 19.24], [5.133, 11.587, 20.702], [5.134, 5.777, 20.729], [2.548, 1.919, 20.701], [7.723, 9.631, 20.717], [2.566, 7.697, 20.724], [7.707, 3.849, 20.719], [2.973, 11.188, 21.466], [2.961, 5.402, 21.462], [0.378, 1.534, 21.458], [5.552, 9.25, 21.477], [0.378, 7.332, 21.475], [5.546, 3.469, 21.464], [4.731, 2.29, 21.451], [4.741, 8.073, 21.488], [2.155, 4.223, 21.456], [7.303, 0.357, 21.459], [2.164, 10.003, 21.478], [7.301, 6.155, 21.479], [3.838, 0.954, 23.013], [3.834, 6.737, 23.104], [1.275, 2.897, 23.038], [6.442, 10.611, 23.005], [1.318, 8.639, 23.057], [6.42, 4.817, 23.097], [1.281, 11.585, 23.055], [1.252, 5.785, 23.082], [6.428, 1.936, 23.08], [3.859, 9.617, 23.099], [6.417, 7.692, 23.132], [3.865, 3.851, 23.066]]}, "structure_relaxed_in_r2scan": {"lattice_angstrom": [[7.738, 0.0, 0.0], [0.0, 11.608, 0.0], [1.597, -3.646, 38.482]], "species": ["C", "C", "C", "C", "C", "C", "C", "C", "C", "C", "C", "C", "Sc", "Sc", "Sc", "Sc", "Sc", "Sc", "Sc", "Sc", "Sc", "Sc", "Sc", "P", "P", "P", "P", "P", "P", "Sc", "Sc", "Al", "Al", "Al", "Al", "Al", "Al", "P", "P", "P", "P", "P", "P", "Al", "Al", "Al", "Al", "Al", "Al", "P", "P", "P", "P", "P", "P", "Al", "Al", "Al", "Al", "Al", "Al", "P", "P", "P", "P", "P", "P", "Al", "Al", "Al", "Al", "Al", "Al", "P", "P", "P", "P", "P", "P", "Al", "Al", "Al", "Al", "Al", "Al", "P", "P", "P", "P", "P", "P", "Al", "Al", "Al", "Al", "Al", "Al", "P", "P", "P", "P", "P", "P", "Al", "Al", "Al", "Al", "Al", "Al", "P", "P", "P", "P", "P", "P", "Al", "Al", "Al", "Al", "Al", "Sc", "Sc", "P", "P", "P", "P", "P", "P", "Sc", "Sc", "Sc", "Sc", "Sc", "Al", "Sc", "Sc", "Sc", "Sc", "Sc", "Sc", "C", "C", "C", "C", "C", "C", "C", "C", "C", "C", "C", "C", "Ru", "Ru", "Ru", "Ru", "Ru", "Ru", "Sc", "Sc", "Sc", "Sc", "Sc", "Sc", "C", "C", "C", "C", "C", "C", "C", "C", "C", "C", "C", "C", "Sc", "Sc", "Sc", "Sc", "Sc", "Sc", "Sc", "Sc", "Sc", "Sc", "Sc", "Sc", "C", "C", "C", "C", "C", "C", "C", "C", "C", "C", "C", "C", "Ru", "Ru", "Ru", "Ru", "Ru", "Ru", "Sc", "Sc", "Sc", "Sc", "Sc", "Sc"], "cartesian_positions_angstrom": [[0.569, 7.874, -13.866], [1.351, 9.024, -13.856], [6.545, 10.978, -13.9], [5.683, 9.798, -13.855], [1.374, 3.246, -13.911], [5.715, 4.001, -13.925], [3.107, 5.93, -13.897], [6.518, 5.174, -13.895], [0.587, 2.062, -13.881], [3.898, 7.107, -13.839], [3.951, 1.3, -13.861], [3.141, 0.13, -13.79], [6.154, 1.709, -13.434], [3.549, 3.62, -13.426], [0.915, 5.589, -13.358], [6.131, 7.471, -13.267], [3.486, 9.385, -13.21], [0.98, 11.306, -13.234], [6.028, 10.599, -11.786], [1.091, 2.727, -11.682], [6.12, 4.43, -11.687], [3.286, 6.233, -11.619], [3.655, 0.975, -11.593], [3.658, 3.661, -10.922], [6.405, 1.612, -10.912], [5.546, 6.84, -10.838], [0.869, 5.258, -10.735], [3.874, 10.044, -10.475], [0.161, 9.683, -10.326], [7.642, 7.259, -9.584], [0.186, 0.436, -9.292], [2.509, 2.047, -9.048], [5.76, 9.722, -8.975], [2.107, 9.677, -8.968], [5.114, 1.971, -8.917], [4.888, 5.861, -8.823], [2.326, 5.576, -8.818], [5.766, 3.916, -7.659], [1.856, 7.699, -7.594], [5.76, 7.782, -7.542], [5.88, 0.036, -7.539], [1.997, 11.587, -7.506], [1.96, 3.746, -7.445], [3.925, 0.008, -6.145], [3.904, 3.866, -6.159], [3.807, 7.734, -6.159], [0.056, -0.006, -6.108], [-0.046, 3.864, -6.217], [-0.037, 7.748, -6.137], [3.869, 1.935, -4.788], [3.869, 5.804, -4.788], [3.869, 9.673, -4.788], [0.0, 1.935, -4.788], [0.0, 5.804, -4.788], [0.0, 9.673, -4.788], [5.804, 9.673, -3.42], [5.804, 1.935, -3.42], [5.804, 5.804, -3.42], [1.935, 9.673, -3.42], [1.935, 1.935, -3.42], [1.935, 5.804, -3.42], [5.804, 11.608, -2.052], [5.804, 3.869, -2.052], [5.804, 7.738, -2.052], [1.935, 11.608, -2.052], [1.935, 3.869, -2.052], [1.935, 7.738, -2.052], [0.0, 7.738, -0.684], [0.0, 0.0, -0.684], [0.0, 3.869, -0.684], [3.869, 7.738, -0.684], [3.869, 0.0, -0.684], [3.869, 3.869, -0.684], [0.0, 9.673, 0.684], [0.0, 1.935, 0.684], [0.0, 5.804, 0.684], [3.869, 9.673, 0.684], [3.869, 1.935, 0.684], [3.869, 5.804, 0.684], [1.935, 5.804, 2.052], [1.935, 9.673, 2.052], [1.935, 1.935, 2.052], [5.804, 5.804, 2.052], [5.804, 9.673, 2.052], [5.804, 1.935, 2.052], [1.935, 7.738, 3.42], [1.935, 11.608, 3.42], [1.935, 3.869, 3.42], [5.804, 7.738, 3.42], [5.804, 11.608, 3.42], [5.804, 3.869, 3.42], [3.869, 3.869, 4.788], [3.869, 7.738, 4.788], [3.869, 0.0, 4.788], [7.738, 3.869, 4.788], [7.738, 7.738, 4.788], [7.738, 0.0, 4.788], [3.911, 5.801, 6.166], [3.868, 9.674, 6.123], [3.833, 1.937, 6.168], [7.824, 5.803, 6.158], [7.736, 9.673, 6.182], [7.654, 1.934, 6.157], [1.856, 1.971, 7.487], [5.884, 5.765, 7.489], [5.76, 9.669, 7.522], [1.974, 9.678, 7.521], [2.006, 5.804, 7.587], [5.738, 1.938, 7.592], [5.91, 7.69, 8.831], [1.811, 0.046, 8.833], [1.863, 3.834, 8.925], [2.092, 7.787, 8.97], [5.9, 3.907, 8.947], [5.639, 11.561, 8.977], [0.059, 8.326, 10.141], [7.669, 10.989, 10.146], [3.87, 3.864, 10.155], [4.109, 7.594, 10.322], [3.608, 0.116, 10.325], [6.644, 2.612, 11.092], [1.033, 5.027, 11.103], [3.434, 5.636, 11.695], [4.247, 2.072, 11.705], [0.26, 7.159, 12.17], [7.431, 0.512, 12.191], [2.578, 10.62, 12.206], [5.118, 8.68, 12.216], [7.713, 9.639, 12.971], [5.585, 5.994, 12.941], [2.097, 1.692, 12.944], [2.669, 7.875, 13.046], [5.02, 11.416, 13.05], [7.713, 3.839, 13.397], [2.578, 4.815, 14.494], [5.102, 2.865, 14.495], [0.054, 6.772, 14.707], [7.634, 0.902, 14.718], [2.534, 10.608, 14.75], [5.154, 8.677, 14.755], [4.783, 5.188, 15.112], [2.903, 2.489, 15.116], [5.601, 6.353, 15.2], [2.198, 7.115, 15.214], [2.084, 1.325, 15.202], [5.488, 0.563, 15.216], [0.375, 10.221, 15.252], [7.312, 9.057, 15.253], [2.995, 8.302, 15.268], [4.692, 10.982, 15.269], [7.284, 3.255, 15.322], [0.402, 4.424, 15.327], [6.379, 1.93, 16.834], [6.443, 7.688, 16.876], [3.843, 3.837, 16.761], [1.251, 11.587, 16.873], [3.842, 9.642, 16.898], [1.298, 5.753, 16.839], [3.826, 0.958, 16.819], [3.859, 6.718, 16.82], [1.275, 2.87, 16.838], [6.415, 10.616, 16.863], [1.273, 8.664, 16.862], [6.408, 4.808, 16.838], [5.527, 0.576, 18.426], [5.543, 6.356, 18.436], [2.959, 2.512, 18.409], [0.385, 10.231, 18.443], [2.97, 8.286, 18.442], [0.383, 4.431, 18.431], [7.299, 3.251, 18.43], [7.304, 9.044, 18.444], [4.726, 5.168, 18.418], [2.143, 1.322, 18.428], [4.717, 10.995, 18.436], [2.156, 7.103, 18.434], [5.123, 2.883, 19.157], [5.138, 8.666, 19.18], [2.562, 4.803, 19.16], [7.7, 0.945, 19.163], [2.55, 10.611, 19.176], [7.722, 6.729, 19.174], [5.128, 11.583, 20.648], [5.135, 5.769, 20.669], [2.547, 1.913, 20.649], [7.717, 9.634, 20.658], [2.563, 7.698, 20.665], [7.706, 3.844, 20.659], [2.962, 11.198, 21.383], [2.961, 5.407, 21.392], [0.377, 1.529, 21.378], [5.544, 9.262, 21.394], [0.382, 7.323, 21.405], [5.538, 3.476, 21.393], [4.721, 2.292, 21.379], [4.734, 8.076, 21.406], [2.146, 4.219, 21.384], [7.298, 0.344, 21.374], [2.155, 10.003, 21.392], [7.304, 6.144, 21.41], [3.838, 0.945, 22.942], [3.836, 6.734, 23.005], [1.244, 2.899, 22.956], [6.424, 10.605, 22.93], [1.294, 8.646, 22.969], [6.419, 4.808, 23.018], [1.27, 11.582, 22.96], [1.265, 5.769, 23.002], [6.42, 1.922, 22.976], [3.848, 9.625, 22.988], [6.414, 7.688, 23.025], [3.838, 3.85, 22.974]]}}, {"contact_face": "(001)", "contact_strains_percent": [3.3, -2.7], "area_angstrom2": 89.8, "formula": "C48Al54P60Ru12Sc51", "electron_barrier_eV": 0.32, "hole_barrier_eV": 1.93, "interface_energy_J_per_m2": 0.18, "rough_electron_barriers_at_the_semiconductors_upper_and_lower_faces_from_the_field_in_its_middle_eV": [0.63, 0.02], "k_mesh": [6, 2, 1], "largest_force_eV_per_angstrom": 0.09, "relaxation_settled": true, "thickest_mixed_layer_angstrom": 2.0, "contact_atoms": 111, "contact_atoms_over_3.6_angstrom_from_the_semiconductors": 80, "structure_from_the_learned_potential": {"lattice_angstrom": [[3.869, 3.869, 0.0], [-11.608, 11.608, 0.0], [3.394, -0.887, 41.268]], "species": ["C", "C", "C", "C", "C", "C", "C", "C", "C", "C", "C", "C", "Sc", "Sc", "Sc", "Sc", "Sc", "Sc", "Sc", "Sc", "Sc", "Sc", "Sc", "Sc", "P", "P", "P", "P", "P", "P", "Al", "Sc", "Al", "Al", "Al", "Al", "Al", "Sc", "P", "P", "P", "P", "P", "P", "Al", "Al", "Al", "Al", "Al", "Al", "P", "P", "P", "P", "P", "P", "Al", "Al", "Al", "Al", "Al", "Al", "P", "P", "P", "P", "P", "P", "Al", "Al", "Al", "Al", "Al", "Al", "P", "P", "P", "P", "P", "P", "Al", "Al", "Al", "Al", "Al", "Al", "P", "P", "P", "P", "P", "P", "Al", "Al", "Al", "Al", "Al", "Al", "P", "P", "P", "P", "P", "P", "Al", "Al", "Al", "Al", "Al", "Al", "P", "P", "P", "P", "P", "P", "Al", "Al", "Al", "Al", "Al", "Al", "P", "P", "P", "P", "P", "P", "Al", "Al", "Al", "Al", "Al", "Sc", "Al", "P", "P", "P", "P", "P", "P", "Sc", "Sc", "Sc", "Sc", "Sc", "Sc", "Sc", "Sc", "Sc", "Sc", "Sc", "Sc", "C", "C", "C", "C", "C", "C", "C", "C", "C", "C", "C", "C", "Ru", "Ru", "Ru", "Ru", "Ru", "Ru", "Sc", "Sc", "Sc", "Sc", "Sc", "Sc", "C", "C", "C", "C", "C", "C", "C", "C", "C", "C", "C", "C", "Sc", "Sc", "Sc", "Sc", "Sc", "Sc", "Sc", "Sc", "Sc", "Sc", "Sc", "Sc", "C", "C", "C", "C", "C", "C", "C", "C", "C", "C", "C", "C", "Ru", "Ru", "Ru", "Ru", "Ru", "Ru", "Sc", "Sc", "Sc", "Sc", "Sc", "Sc"], "cartesian_positions_angstrom": [[-8.875, 13.27, -16.644], [-5.631, 12.602, -16.649], [-3.375, 5.843, -16.622], [-9.06, 11.858, -16.609], [-0.527, 2.255, -16.605], [-3.164, 7.259, -16.586], [-5.84, 11.179, -16.578], [-0.706, 0.844, -16.598], [-0.106, 5.285, -16.578], [-2.716, 10.373, -16.536], [0.076, 6.694, -16.57], [-6.432, 7.917, -16.48], [-7.018, 14.518, -16.076], [-4.596, 9.109, -16.001], [1.325, 3.503, -16.026], [-1.936, 4.031, -16.002], [-1.352, 8.46, -15.986], [-7.657, 10.004, -16.002], [-5.643, 12.094, -14.463], [-8.972, 12.731, -14.4], [-3.256, 6.378, -14.399], [-0.577, 1.572, -14.385], [-0.002, 5.966, -14.336], [-6.604, 6.925, -14.243], [-4.644, 8.374, -13.556], [-6.922, 14.666, -13.52], [-7.699, 10.687, -13.483], [1.42, 3.667, -13.399], [-1.936, 3.962, -13.335], [-1.504, 8.192, -13.298], [-6.885, 12.59, -12.085], [-5.933, 9.779, -11.965], [3.16, 3.632, -11.768], [-4.202, 11.892, -11.772], [-0.186, 3.847, -11.719], [-3.683, 4.009, -11.715], [-3.344, 7.959, -11.668], [-9.279, 11.318, -11.417], [-0.035, 1.796, -10.48], [0.016, 5.846, -10.41], [-3.758, 5.948, -10.365], [-3.866, 9.816, -10.267], [-7.819, 13.551, -10.164], [-7.752, 9.683, -10.067], [-1.934, 1.914, -8.985], [-5.734, 5.872, -8.954], [-1.874, 5.848, -8.928], [1.78, 1.928, -8.864], [-5.761, 9.642, -8.776], [-5.825, 13.492, -8.736], [-1.916, 3.865, -7.609], [-1.888, 7.784, -7.582], [1.886, 3.885, -7.563], [-9.717, 11.621, -7.492], [-5.761, 7.705, -7.485], [-5.813, 11.569, -7.44], [-3.839, 11.604, -6.116], [-7.767, 11.608, -6.108], [-3.84, 3.875, -6.167], [-3.808, 7.738, -6.141], [-0.056, -0.002, -6.132], [-0.032, 3.873, -6.149], [-7.738, 9.673, -4.788], [-7.738, 13.542, -4.788], [-3.869, 5.804, -4.788], [-3.869, 9.673, -4.788], [0.0, 1.935, -4.788], [0.0, 5.804, -4.788], [-1.935, 9.673, -3.42], [-5.804, 9.673, -3.42], [1.935, 5.804, -3.42], [-1.935, 5.804, -3.42], [-5.804, 13.542, -3.42], [-9.673, 13.542, -3.42], [-5.804, 7.738, -2.052], [-5.804, 11.608, -2.052], [-1.935, 3.869, -2.052], [-1.935, 7.738, -2.052], [-9.673, 11.608, -2.052], [1.935, 3.869, -2.052], [-3.869, 3.869, -0.684], [-3.869, 7.738, -0.684], [0.0, 0.0, -0.684], [0.0, 3.869, -0.684], [-7.738, 7.738, -0.684], [-7.738, 11.608, -0.684], [-3.869, 5.804, 0.684], [-3.869, 9.673, 0.684], [0.0, 1.935, 0.684], [0.0, 5.804, 0.684], [-7.738, 9.673, 0.684], [-7.738, 13.542, 0.684], [1.935, 5.804, 2.052], [-1.935, 5.804, 2.052], [-5.804, 13.542, 2.052], [1.935, 1.935, 2.052], [-5.804, 5.804, 2.052], [-5.804, 9.673, 2.052], [-1.935, 3.869, 3.42], [-1.935, 7.738, 3.42], [-9.673, 11.608, 3.42], [1.935, 3.869, 3.42], [-5.804, 7.738, 3.42], [-5.804, 11.608, 3.42], [0.0, 0.0, 4.788], [0.0, 3.869, 4.788], [-7.738, 7.738, 4.788], [-7.738, 11.608, 4.788], [-3.869, 3.869, 4.788], [-3.869, 7.738, 4.788], [0.012, 1.934, 6.173], [0.025, 5.807, 6.182], [-7.75, 9.67, 6.19], [-7.792, 13.544, 6.152], [-3.839, 5.808, 6.152], [-3.873, 9.665, 6.161], [-5.783, 5.817, 7.455], [-1.917, 5.812, 7.513], [-5.877, 13.555, 7.516], [-5.797, 9.743, 7.538], [1.974, 5.739, 7.549], [1.926, 1.93, 7.591], [-1.884, 3.863, 8.855], [-5.759, 7.752, 8.869], [-5.844, 11.652, 8.923], [-9.763, 11.588, 8.923], [-1.896, 7.738, 8.938], [1.978, 3.861, 9.029], [-7.812, 11.157, 10.268], [-0.015, 3.95, 10.288], [0.129, 7.573, 10.27], [-7.864, 8.38, 10.397], [0.05, 0.073, 10.549], [-5.884, 5.901, 10.549], [-3.846, 7.761, 10.582], [-3.544, 5.63, 11.751], [-0.321, 2.108, 11.794], [0.024, 5.812, 11.924], [-6.207, 7.74, 12.186], [-8.976, 12.011, 12.236], [-5.58, 11.658, 12.285], [1.751, 3.106, 12.851], [-4.333, 9.387, 12.948], [-6.882, 13.87, 12.956], [-1.851, 3.886, 12.894], [-7.574, 9.808, 12.997], [-1.357, 8.037, 13.031], [-0.412, 1.305, 14.465], [-3.201, 6.306, 14.534], [0.172, 5.712, 14.552], [-6.24, 7.142, 14.667], [-8.876, 12.163, 14.72], [-5.59, 11.62, 14.795], [-4.375, 8.322, 15.164], [1.606, 3.896, 15.094], [1.416, 2.484, 15.119], [-10.758, 10.977, 15.191], [-4.955, 5.092, 15.158], [-1.695, 4.525, 15.134], [-1.872, 3.1, 15.123], [-4.203, 9.728, 15.241], [-7.021, 13.44, 15.252], [-7.615, 8.968, 15.306], [-1.291, 7.534, 15.21], [-7.438, 10.368, 15.319], [-7.231, 11.908, 16.932], [-3.961, 11.253, 16.925], [-10.527, 12.559, 16.838], [-1.483, 6.062, 16.813], [1.824, 5.432, 16.782], [-4.635, 6.707, 16.846], [-9.177, 9.978, 16.929], [-5.911, 9.32, 16.914], [-8.555, 14.486, 16.826], [-3.384, 4.113, 16.787], [-0.151, 3.513, 16.771], [-2.719, 8.645, 16.835], [-7.438, 10.355, 18.488], [-4.189, 9.68, 18.472], [-10.709, 11.019, 18.447], [-1.666, 4.513, 18.405], [1.542, 3.9, 18.407], [-4.862, 5.161, 18.433], [-7.051, 13.471, 18.466], [-7.649, 8.934, 18.487], [1.325, 2.489, 18.417], [-1.217, 7.621, 18.429], [-1.874, 3.106, 18.402], [-4.413, 8.261, 18.458], [-8.872, 12.238, 19.21], [-5.612, 11.583, 19.235], [-0.496, 1.255, 19.181], [-3.043, 6.388, 19.196], [0.161, 5.748, 19.164], [-6.247, 7.047, 19.223], [-7.541, 9.653, 20.693], [-4.312, 8.981, 20.688], [-6.921, 14.171, 20.676], [-1.78, 3.809, 20.662], [1.444, 3.189, 20.661], [-1.114, 8.321, 20.681], [-5.5, 12.304, 21.44], [-6.125, 7.755, 21.446], [-8.758, 12.951, 21.431], [0.256, 6.448, 21.426], [-0.389, 1.956, 21.424], [-2.932, 7.095, 21.45], [-8.96, 11.534, 21.435], [-5.703, 10.884, 21.449], [3.274, 4.412, 21.424], [-3.162, 5.681, 21.444], [0.04, 5.039, 21.421], [-2.48, 10.208, 21.454], [-9.164, 10.007, 23.008], [-5.875, 9.342, 23.008], [-8.527, 14.486, 23.02], [-3.392, 4.108, 23.034], [-0.18, 3.485, 23.02], [-2.721, 8.666, 23.041], [-7.221, 11.938, 23.026], [-3.974, 11.293, 23.036], [-10.474, 12.557, 23.035], [-1.468, 6.041, 23.061], [1.764, 5.413, 23.045], [-4.637, 6.72, 23.072]]}, "structure_relaxed_in_r2scan": {"lattice_angstrom": [[3.869, 3.869, 0.0], [-11.608, 11.608, 0.0], [3.5, -0.782, 41.163]], "species": ["C", "C", "C", "C", "C", "C", "C", "C", "C", "C", "C", "C", "Sc", "Sc", "Sc", "Sc", "Sc", "Sc", "Sc", "Sc", "Sc", "Sc", "Sc", "Sc", "P", "P", "P", "P", "P", "P", "Al", "Sc", "Al", "Al", "Al", "Al", "Al", "Sc", "P", "P", "P", "P", "P", "P", "Al", "Al", "Al", "Al", "Al", "Al", "P", "P", "P", "P", "P", "P", "Al", "Al", "Al", "Al", "Al", "Al", "P", "P", "P", "P", "P", "P", "Al", "Al", "Al", "Al", "Al", "Al", "P", "P", "P", "P", "P", "P", "Al", "Al", "Al", "Al", "Al", "Al", "P", "P", "P", "P", "P", "P", "Al", "Al", "Al", "Al", "Al", "Al", "P", "P", "P", "P", "P", "P", "Al", "Al", "Al", "Al", "Al", "Al", "P", "P", "P", "P", "P", "P", "Al", "Al", "Al", "Al", "Al", "Al", "P", "P", "P", "P", "P", "P", "Al", "Al", "Al", "Al", "Al", "Sc", "Al", "P", "P", "P", "P", "P", "P", "Sc", "Sc", "Sc", "Sc", "Sc", "Sc", "Sc", "Sc", "Sc", "Sc", "Sc", "Sc", "C", "C", "C", "C", "C", "C", "C", "C", "C", "C", "C", "C", "Ru", "Ru", "Ru", "Ru", "Ru", "Ru", "Sc", "Sc", "Sc", "Sc", "Sc", "Sc", "C", "C", "C", "C", "C", "C", "C", "C", "C", "C", "C", "C", "Sc", "Sc", "Sc", "Sc", "Sc", "Sc", "Sc", "Sc", "Sc", "Sc", "Sc", "Sc", "C", "C", "C", "C", "C", "C", "C", "C", "C", "C", "C", "C", "Ru", "Ru", "Ru", "Ru", "Ru", "Ru", "Sc", "Sc", "Sc", "Sc", "Sc", "Sc"], "cartesian_positions_angstrom": [[-8.879, 13.138, -16.686], [-5.708, 12.447, -16.703], [-3.424, 5.76, -16.63], [-9.092, 11.725, -16.675], [-0.54, 2.153, -16.648], [-3.198, 7.168, -16.608], [-5.931, 11.028, -16.683], [-0.74, 0.742, -16.644], [-0.148, 5.194, -16.603], [-2.768, 10.3, -16.584], [0.047, 6.602, -16.606], [-6.446, 7.848, -16.592], [-7.046, 14.422, -16.097], [-4.604, 9.019, -16.032], [1.316, 3.383, -16.044], [-1.975, 3.935, -16.022], [-1.412, 8.384, -15.99], [-7.748, 9.802, -16.158], [-5.829, 11.776, -14.558], [-8.828, 12.571, -14.48], [-3.314, 6.282, -14.398], [-0.603, 1.505, -14.417], [-0.027, 5.855, -14.363], [-6.75, 7.084, -14.364], [-4.668, 8.28, -13.567], [-6.854, 15.004, -13.52], [-7.726, 10.006, -13.675], [1.477, 3.55, -13.361], [-1.948, 3.903, -13.355], [-1.514, 8.028, -13.294], [-6.826, 12.92, -12.214], [-5.809, 9.827, -11.976], [3.26, 3.795, -11.754], [-4.247, 12.092, -11.984], [-0.193, 3.813, -11.767], [-3.686, 3.932, -11.745], [-3.364, 7.88, -11.702], [-8.912, 11.275, -11.633], [-0.1, 1.875, -10.378], [0.017, 5.797, -10.404], [-3.765, 5.883, -10.387], [-3.816, 9.762, -10.283], [-7.838, 13.622, -10.189], [-7.686, 9.638, -10.085], [-1.982, 1.919, -8.929], [-5.722, 5.861, -8.958], [-1.884, 5.829, -8.95], [1.79, 1.918, -8.876], [-5.687, 9.621, -8.8], [-5.832, 13.531, -8.818], [-1.937, 3.882, -7.586], [-1.89, 7.768, -7.585], [1.884, 3.869, -7.541], [-9.703, 11.614, -7.501], [-5.764, 7.698, -7.482], [-5.803, 11.588, -7.498], [-3.854, 11.606, -6.141], [-7.747, 11.608, -6.142], [-3.851, 3.874, -6.172], [-3.813, 7.738, -6.157], [-0.042, -0.003, -6.151], [-0.036, 3.87, -6.158], [-7.738, 9.673, -4.788], [-7.738, 13.542, -4.788], [-3.869, 5.804, -4.788], [-3.869, 9.673, -4.788], [0.0, 1.935, -4.788], [0.0, 5.804, -4.788], [-1.935, 9.673, -3.42], [-5.804, 9.673, -3.42], [1.935, 5.804, -3.42], [-1.935, 5.804, -3.42], [-5.804, 13.542, -3.42], [-9.673, 13.542, -3.42], [-5.804, 7.738, -2.052], [-5.804, 11.608, -2.052], [-1.935, 3.869, -2.052], [-1.935, 7.738, -2.052], [-9.673, 11.608, -2.052], [1.935, 3.869, -2.052], [-3.869, 3.869, -0.684], [-3.869, 7.738, -0.684], [0.0, 0.0, -0.684], [0.0, 3.869, -0.684], [-7.738, 7.738, -0.684], [-7.738, 11.608, -0.684], [-3.869, 5.804, 0.684], [-3.869, 9.673, 0.684], [0.0, 1.935, 0.684], [0.0, 5.804, 0.684], [-7.738, 9.673, 0.684], [-7.738, 13.542, 0.684], [1.935, 5.804, 2.052], [-1.935, 5.804, 2.052], [-5.804, 13.542, 2.052], [1.935, 1.935, 2.052], [-5.804, 5.804, 2.052], [-5.804, 9.673, 2.052], [-1.935, 3.869, 3.42], [-1.935, 7.738, 3.42], [-9.673, 11.608, 3.42], [1.935, 3.869, 3.42], [-5.804, 7.738, 3.42], [-5.804, 11.608, 3.42], [0.0, 0.0, 4.788], [0.0, 3.869, 4.788], [-7.738, 7.738, 4.788], [-7.738, 11.608, 4.788], [-3.869, 3.869, 4.788], [-3.869, 7.738, 4.788], [0.023, 1.936, 6.173], [0.029, 5.801, 6.175], [-7.757, 9.673, 6.172], [-7.795, 13.542, 6.141], [-3.842, 5.808, 6.133], [-3.882, 9.67, 6.128], [-5.797, 5.836, 7.426], [-1.923, 5.794, 7.506], [-5.884, 13.554, 7.511], [-5.796, 9.742, 7.516], [1.981, 5.736, 7.562], [1.934, 1.923, 7.612], [-1.905, 3.857, 8.867], [-5.79, 7.756, 8.832], [-5.828, 11.646, 8.894], [-9.735, 11.57, 8.921], [-1.882, 7.757, 8.87], [2.016, 3.856, 9.034], [-7.763, 11.137, 10.242], [0.003, 3.968, 10.252], [0.105, 7.605, 10.305], [-7.837, 8.328, 10.363], [0.105, 0.098, 10.595], [-5.778, 5.887, 10.542], [-3.809, 7.814, 10.501], [-3.409, 5.736, 11.744], [-0.284, 2.137, 11.748], [0.122, 5.791, 11.918], [-6.194, 7.742, 12.141], [-8.97, 11.958, 12.166], [-5.552, 11.641, 12.227], [1.738, 3.212, 12.81], [-4.232, 9.325, 12.926], [-6.857, 13.853, 12.906], [-1.764, 3.921, 12.867], [-7.502, 9.79, 12.971], [-1.161, 8.068, 13.011], [-0.355, 1.308, 14.419], [-3.086, 6.362, 14.488], [0.255, 5.747, 14.516], [-6.168, 7.129, 14.607], [-8.816, 12.177, 14.648], [-5.526, 11.609, 14.727], [-4.335, 8.335, 15.129], [1.676, 3.917, 15.064], [1.45, 2.51, 15.068], [-10.672, 10.975, 15.131], [-4.835, 5.119, 15.121], [-1.597, 4.539, 15.118], [-1.792, 3.132, 15.096], [-4.127, 9.742, 15.198], [-6.984, 13.441, 15.198], [-7.586, 8.979, 15.239], [-1.191, 7.562, 15.178], [-7.366, 10.376, 15.253], [-7.21, 11.926, 16.823], [-3.863, 11.254, 16.816], [-10.486, 12.571, 16.745], [-1.396, 6.069, 16.751], [1.884, 5.444, 16.716], [-4.543, 6.718, 16.757], [-9.118, 9.976, 16.828], [-5.849, 9.344, 16.821], [-8.493, 14.491, 16.756], [-3.312, 4.127, 16.734], [-0.074, 3.523, 16.719], [-2.638, 8.653, 16.761], [-7.364, 10.374, 18.375], [-4.107, 9.694, 18.361], [-10.64, 11.044, 18.347], [-1.59, 4.518, 18.336], [1.633, 3.907, 18.332], [-4.781, 5.168, 18.34], [-6.992, 13.484, 18.367], [-7.592, 8.939, 18.372], [1.383, 2.492, 18.335], [-1.157, 7.618, 18.339], [-1.81, 3.104, 18.328], [-4.35, 8.268, 18.348], [-8.796, 12.242, 19.111], [-5.549, 11.609, 19.111], [-0.422, 1.261, 19.106], [-2.974, 6.387, 19.098], [0.231, 5.747, 19.093], [-6.177, 7.064, 19.106], [-7.471, 9.668, 20.568], [-4.246, 8.998, 20.561], [-6.854, 14.188, 20.576], [-1.712, 3.806, 20.575], [1.514, 3.191, 20.58], [-1.046, 8.325, 20.566], [-5.424, 12.329, 21.324], [-6.054, 7.77, 21.319], [-8.667, 12.967, 21.34], [0.329, 6.453, 21.341], [-0.314, 1.971, 21.349], [-2.857, 7.089, 21.33], [-8.899, 11.542, 21.34], [-5.65, 10.901, 21.317], [3.33, 4.414, 21.348], [-3.102, 5.672, 21.337], [0.096, 5.034, 21.341], [-2.424, 10.214, 21.322], [-9.06, 10.007, 22.906], [-5.83, 9.34, 22.866], [-8.464, 14.496, 22.937], [-3.346, 4.119, 22.936], [-0.152, 3.495, 22.942], [-2.639, 8.656, 22.889], [-7.136, 11.95, 22.894], [-3.913, 11.291, 22.878], [-10.4, 12.563, 22.917], [-1.409, 6.048, 22.943], [1.818, 5.41, 22.932], [-4.584, 6.715, 22.911]]}}, {"contact_face": "(001)", "contact_strains_percent": [6.5, -5.5], "area_angstrom2": 89.8, "formula": "C48Al48P56Ru12Sc49", "electron_barrier_eV": 0.37, "hole_barrier_eV": 1.89, "interface_energy_J_per_m2": 0.08, "rough_electron_barriers_at_the_semiconductors_upper_and_lower_faces_from_the_field_in_its_middle_eV": [0.65, 0.09], "depth_of_the_deepest_atom_whose_bonding_differs_from_the_bulks_angstrom": 4.0, "k_mesh": [4, 4, 1], "largest_force_eV_per_angstrom": 0.362, "relaxation_settled": false, "thickest_mixed_layer_angstrom": 2.1, "contact_atoms": 109, "contact_atoms_over_3.6_angstrom_from_the_semiconductors": 84, "structure_from_the_learned_potential": {"lattice_angstrom": [[3.869, 7.738, 0.0], [-7.738, 7.738, 0.0], [0.6, 5.055, 38.733]], "species": ["C", "C", "C", "C", "C", "C", "C", "C", "C", "C", "C", "C", "Sc", "Sc", "Sc", "Sc", "Sc", "Sc", "Sc", "Sc", "Sc", "Sc", "Sc", "Sc", "P", "P", "P", "P", "P", "P", "Al", "Al", "Al", "Al", "Al", "Al", "Sc", "P", "P", "P", "P", "P", "P", "Al", "Al", "Al", "Al", "Al", "Al", "P", "P", "P", "P", "P", "P", "Al", "Al", "Al", "Al", "Al", "Al", "P", "P", "P", "P", "P", "P", "Al", "Al", "Al", "Al", "Al", "Al", "P", "P", "P", "P", "P", "P", "Al", "Al", "Al", "Al", "Al", "Al", "P", "P", "P", "P", "P", "P", "Al", "Al", "Al", "Al", "Al", "Al", "P", "P", "P", "P", "P", "P", "Al", "Al", "Al", "Al", "Al", "Al", "P", "P", "P", "P", "P", "P", "Al", "Al", "Al", "Al", "Al", "Al", "P", "P", "P", "P", "P", "P", "P", "P", "Sc", "Sc", "Sc", "Sc", "Sc", "Sc", "Sc", "Sc", "Sc", "Sc", "Sc", "Sc", "C", "C", "C", "C", "C", "C", "C", "C", "C", "C", "C", "C", "Ru", "Ru", "Ru", "Ru", "Ru", "Ru", "Sc", "Sc", "Sc", "Sc", "Sc", "Sc", "C", "C", "C", "C", "C", "C", "C", "C", "C", "C", "C", "C", "Sc", "Sc", "Sc", "Sc", "Sc", "Sc", "Sc", "Sc", "Sc", "Sc", "Sc", "Sc", "C", "C", "C", "C", "C", "C", "C", "C", "C", "C", "C", "C", "Ru", "Ru", "Ru", "Ru", "Ru", "Ru", "Sc", "Sc", "Sc", "Sc", "Sc", "Sc"], "cartesian_positions_angstrom": [[-2.621, 12.296, -13.862], [-5.701, 5.734, -13.841], [2.618, 7.087, -13.86], [-0.534, 8.339, -13.835], [1.888, 5.868, -13.829], [-4.518, 8.407, -13.789], [-3.89, 9.666, -13.802], [-1.314, 7.148, -13.781], [-3.288, 3.27, -13.833], [0.008, 1.976, -13.803], [-2.542, 4.487, -13.776], [0.716, 3.194, -13.785], [-6.73, 7.71, -13.283], [1.668, 9.085, -13.29], [-1.641, 10.284, -13.333], [-0.302, 5.156, -13.182], [-3.529, 6.465, -13.145], [-4.852, 11.656, -13.216], [-2.284, 12.796, -11.633], [2.335, 6.589, -11.634], [-0.777, 7.826, -11.62], [-3.08, 3.799, -11.625], [-4.249, 9.107, -11.475], [0.358, 2.484, -11.469], [-6.822, 7.505, -10.77], [1.604, 9.204, -10.75], [-1.596, 10.165, -10.782], [-4.672, 11.936, -10.701], [-0.1, 5.42, -10.504], [-3.748, 6.204, -10.483], [-1.921, 5.811, -9.004], [1.782, 5.416, -8.981], [-5.653, 6.194, -8.984], [-5.818, 9.667, -8.886], [-3.019, 9.84, -8.88], [-0.867, 1.81, -8.842], [-0.012, 9.689, -8.689], [1.954, 7.632, -7.684], [-1.861, 7.835, -7.663], [-2.002, 3.792, -7.652], [-1.954, 11.726, -7.69], [-5.778, 7.812, -7.364], [-5.835, 11.532, -7.363], [-0.04, -0.026, -6.135], [-0.078, 3.855, -6.13], [0.04, 7.717, -6.159], [-0.044, 11.63, -6.155], [-3.786, 7.755, -6.139], [-3.83, 11.633, -6.138], [0.0, 1.935, -4.788], [0.0, 5.804, -4.788], [0.0, 9.673, -4.788], [-3.869, 5.804, -4.788], [-3.869, 9.673, -4.788], [-3.869, 13.542, -4.788], [-5.804, 5.804, -3.42], [-5.804, 9.673, -3.42], [1.935, 5.804, -3.42], [1.935, 9.673, -3.42], [-1.935, 5.804, -3.42], [-1.935, 9.673, -3.42], [-5.804, 7.738, -2.052], [-5.804, 11.608, -2.052], [1.935, 7.738, -2.052], [-1.935, 3.869, -2.052], [-1.935, 7.738, -2.052], [-1.935, 11.608, -2.052], [0.0, 11.608, -0.684], [-3.869, 7.738, -0.684], [-3.869, 11.608, -0.684], [0.0, 0.0, -0.684], [0.0, 3.869, -0.684], [0.0, 7.738, -0.684], [-3.869, 5.804, 0.684], [-3.869, 9.673, 0.684], [-3.869, 13.542, 0.684], [0.0, 1.935, 0.684], [0.0, 5.804, 0.684], [0.0, 9.673, 0.684], [1.935, 9.673, 2.052], [-1.935, 5.804, 2.052], [-1.935, 9.673, 2.052], [-1.935, 13.542, 2.052], [-5.804, 9.673, 2.052], [1.935, 5.804, 2.052], [-1.935, 3.869, 3.42], [-1.935, 7.738, 3.42], [-1.935, 11.608, 3.42], [-5.804, 7.738, 3.42], [-5.804, 11.608, 3.42], [1.935, 7.738, 3.42], [0.0, 0.0, 4.788], [0.0, 3.869, 4.788], [0.0, 7.738, 4.788], [-3.869, 3.869, 4.788], [-3.869, 7.738, 4.788], [-3.869, 11.608, 4.788], [0.013, 1.935, 6.153], [0.008, 5.811, 6.16], [-0.037, 9.66, 6.16], [-3.826, 5.815, 6.172], [-3.844, 9.675, 6.16], [-3.925, 13.533, 6.165], [-1.95, 13.526, 7.436], [-1.95, 1.938, 7.483], [-5.773, 9.694, 7.508], [-1.873, 5.837, 7.572], [-1.95, 9.614, 7.58], [1.886, 5.829, 7.59], [-5.819, 7.7, 8.796], [-1.931, 3.868, 8.857], [-1.866, 11.626, 8.86], [1.894, 7.795, 8.922], [1.852, 3.868, 8.963], [-1.886, 7.706, 9.087], [-3.835, 11.649, 10.092], [0.014, 0.595, 10.09], [-3.98, 7.293, 10.217], [-0.113, 3.208, 10.258], [0.061, 11.356, 10.267], [0.085, 8.498, 10.384], [-3.912, 9.511, 11.238], [-4.096, 13.095, 11.946], [-3.882, 5.48, 11.971], [-6.927, 7.219, 12.05], [-0.958, 3.904, 12.391], [0.946, 7.621, 12.426], [-2.133, 8.922, 12.426], [-5.578, 10.219, 12.52], [0.26, 10.138, 13.085], [-1.559, 6.413, 13.063], [-0.364, 1.43, 13.136], [1.419, 4.964, 13.157], [-4.698, 7.775, 13.234], [-3.034, 11.229, 13.322], [-3.59, 14.087, 14.585], [-4.203, 5.081, 14.723], [0.925, 7.618, 14.919], [-1.023, 3.854, 14.898], [-2.268, 8.84, 14.975], [-5.518, 10.213, 15.041], [-2.138, 5.833, 15.343], [0.642, 10.835, 15.404], [2.021, 5.622, 15.417], [-0.07, 9.616, 15.43], [-1.182, 6.864, 15.402], [3.24, 8.288, 15.422], [-2.626, 12.135, 15.419], [-5.247, 7.016, 15.427], [-0.064, 1.835, 15.464], [1.214, 4.478, 15.485], [-4.531, 8.234, 15.52], [-3.254, 10.855, 15.525], [-2.117, 13.491, 17.017], [-3.741, 9.5, 17.154], [0.454, 3.192, 17.111], [2.744, 6.929, 17.037], [-2.517, 4.366, 17.066], [-0.794, 8.338, 17.111], [-4.559, 12.1, 17.113], [-6.464, 8.322, 17.1], [1.869, 9.509, 17.077], [0.03, 5.78, 17.147], [-1.279, 10.947, 17.062], [-3.334, 6.889, 17.11], [-2.617, 12.143, 18.658], [-4.526, 8.245, 18.705], [-0.055, 1.83, 18.664], [1.938, 5.683, 18.676], [0.634, 10.84, 18.672], [-1.343, 6.989, 18.656], [-5.227, 7.015, 18.683], [-3.224, 10.868, 18.685], [1.255, 4.436, 18.695], [3.207, 8.288, 18.65], [-1.953, 5.707, 18.647], [-0.053, 9.604, 18.678], [-3.576, 14.083, 19.447], [-5.522, 10.215, 19.426], [-1.016, 3.77, 19.458], [0.958, 7.644, 19.416], [-4.248, 5.057, 19.42], [-2.28, 8.926, 19.478], [-2.926, 11.504, 20.908], [-4.881, 7.634, 20.941], [-0.363, 1.187, 20.891], [1.593, 5.062, 20.933], [0.288, 10.223, 20.938], [-1.644, 6.345, 20.884], [-3.886, 13.442, 21.695], [-5.858, 9.594, 21.676], [-1.31, 3.132, 21.692], [0.597, 7.024, 21.667], [-0.706, 12.176, 21.682], [-2.577, 8.285, 21.701], [-5.166, 10.83, 21.678], [-3.277, 14.718, 21.689], [1.289, 8.256, 21.674], [-0.691, 4.406, 21.685], [-1.966, 9.564, 21.713], [-3.879, 5.671, 21.672], [-4.377, 12.083, 23.279], [-6.64, 8.341, 23.26], [2.036, 9.523, 23.275], [-0.15, 5.764, 23.246], [-1.451, 10.919, 23.314], [-3.109, 6.934, 23.248], [0.645, 3.191, 23.244], [2.515, 6.927, 23.284], [-0.621, 8.365, 23.279], [-2.656, 4.341, 23.275], [-3.926, 9.504, 23.265], [-1.946, 13.493, 23.27]]}, "structure_relaxed_in_r2scan": {"lattice_angstrom": [[3.869, 7.738, 0.0], [-7.738, 7.738, 0.0], [0.584, 4.901, 38.713]], "species": ["C", "C", "C", "C", "C", "C", "C", "C", "C", "C", "C", "C", "Sc", "Sc", "Sc", "Sc", "Sc", "Sc", "Sc", "Sc", "Sc", "Sc", "Sc", "Sc", "P", "P", "P", "P", "P", "P", "Al", "Al", "Al", "Al", "Al", "Al", "Sc", "P", "P", "P", "P", "P", "P", "Al", "Al", "Al", "Al", "Al", "Al", "P", "P", "P", "P", "P", "P", "Al", "Al", "Al", "Al", "Al", "Al", "P", "P", "P", "P", "P", "P", "Al", "Al", "Al", "Al", "Al", "Al", "P", "P", "P", "P", "P", "P", "Al", "Al", "Al", "Al", "Al", "Al", "P", "P", "P", "P", "P", "P", "Al", "Al", "Al", "Al", "Al", "Al", "P", "P", "P", "P", "P", "P", "Al", "Al", "Al", "Al", "Al", "Al", "P", "P", "P", "P", "P", "P", "Al", "Al", "Al", "Al", "Al", "Al", "P", "P", "P", "P", "P", "P", "P", "P", "Sc", "Sc", "Sc", "Sc", "Sc", "Sc", "Sc", "Sc", "Sc", "Sc", "Sc", "Sc", "C", "C", "C", "C", "C", "C", "C", "C", "C", "C", "C", "C", "Ru", "Ru", "Ru", "Ru", "Ru", "Ru", "Sc", "Sc", "Sc", "Sc", "Sc", "Sc", "C", "C", "C", "C", "C", "C", "C", "C", "C", "C", "C", "C", "Sc", "Sc", "Sc", "Sc", "Sc", "Sc", "Sc", "Sc", "Sc", "Sc", "Sc", "Sc", "C", "C", "C", "C", "C", "C", "C", "C", "C", "C", "C", "C", "Ru", "Ru", "Ru", "Ru", "Ru", "Ru", "Sc", "Sc", "Sc", "Sc", "Sc", "Sc"], "cartesian_positions_angstrom": [[-2.589, 12.429, -13.886], [-5.746, 5.915, -13.88], [2.621, 7.249, -13.869], [-0.525, 8.499, -13.856], [1.951, 6.014, -13.817], [-4.472, 8.553, -13.843], [-3.848, 9.796, -13.842], [-1.232, 7.278, -13.797], [-3.287, 3.43, -13.845], [-0.017, 2.151, -13.831], [-2.491, 4.602, -13.786], [0.76, 3.301, -13.782], [-6.672, 7.929, -13.304], [1.693, 9.258, -13.277], [-1.644, 10.425, -13.304], [-0.28, 5.258, -13.159], [-3.494, 6.596, -13.184], [-4.838, 11.778, -13.192], [-2.229, 13.025, -11.674], [2.425, 6.783, -11.608], [-0.78, 7.946, -11.617], [-3.04, 3.935, -11.618], [-4.235, 9.175, -11.463], [0.351, 2.604, -11.428], [-6.698, 7.784, -10.829], [1.593, 9.304, -10.745], [-1.587, 10.288, -10.758], [-4.566, 12.133, -10.662], [-0.111, 5.504, -10.498], [-3.736, 6.33, -10.515], [-1.946, 5.872, -9.019], [1.772, 5.429, -8.995], [-5.727, 6.092, -9.017], [-5.831, 9.624, -8.859], [-3.022, 9.939, -8.872], [-0.895, 1.835, -8.822], [-0.032, 9.75, -8.692], [1.966, 7.638, -7.686], [-1.873, 7.878, -7.665], [-2.012, 3.833, -7.644], [-1.943, 11.701, -7.596], [-5.787, 7.753, -7.392], [-5.83, 11.531, -7.371], [-0.037, -0.026, -6.147], [-0.077, 3.859, -6.144], [0.034, 7.726, -6.177], [-0.035, 11.62, -6.14], [-3.797, 7.755, -6.158], [-3.834, 11.627, -6.125], [0.0, 1.935, -4.788], [0.0, 5.804, -4.788], [0.0, 9.673, -4.788], [-3.869, 5.804, -4.788], [-3.869, 9.673, -4.788], [-3.869, 13.542, -4.788], [-5.804, 5.804, -3.42], [-5.804, 9.673, -3.42], [1.935, 5.804, -3.42], [1.935, 9.673, -3.42], [-1.935, 5.804, -3.42], [-1.935, 9.673, -3.42], [-5.804, 7.738, -2.052], [-5.804, 11.608, -2.052], [1.935, 7.738, -2.052], [-1.935, 3.869, -2.052], [-1.935, 7.738, -2.052], [-1.935, 11.608, -2.052], [0.0, 11.608, -0.684], [-3.869, 7.738, -0.684], [-3.869, 11.608, -0.684], [0.0, 0.0, -0.684], [0.0, 3.869, -0.684], [0.0, 7.738, -0.684], [-3.869, 5.804, 0.684], [-3.869, 9.673, 0.684], [-3.869, 13.542, 0.684], [0.0, 1.935, 0.684], [0.0, 5.804, 0.684], [0.0, 9.673, 0.684], [1.935, 9.673, 2.052], [-1.935, 5.804, 2.052], [-1.935, 9.673, 2.052], [-1.935, 13.542, 2.052], [-5.804, 9.673, 2.052], [1.935, 5.804, 2.052], [-1.935, 3.869, 3.42], [-1.935, 7.738, 3.42], [-1.935, 11.608, 3.42], [-5.804, 7.738, 3.42], [-5.804, 11.608, 3.42], [1.935, 7.738, 3.42], [0.0, 0.0, 4.788], [0.0, 3.869, 4.788], [0.0, 7.738, 4.788], [-3.869, 3.869, 4.788], [-3.869, 7.738, 4.788], [-3.869, 11.608, 4.788], [0.022, 1.938, 6.147], [0.006, 5.809, 6.154], [-0.035, 9.66, 6.156], [-3.83, 5.814, 6.168], [-3.848, 9.675, 6.149], [-3.922, 13.533, 6.158], [-1.953, 13.52, 7.442], [-1.942, 1.938, 7.481], [-5.767, 9.69, 7.511], [-1.877, 5.836, 7.576], [-1.958, 9.613, 7.576], [1.888, 5.84, 7.587], [-5.82, 7.698, 8.788], [-1.91, 3.866, 8.85], [-1.873, 11.616, 8.854], [1.878, 7.801, 8.916], [1.848, 3.873, 8.941], [-1.885, 7.71, 9.078], [-3.844, 11.64, 10.09], [0.004, 0.586, 10.074], [-3.98, 7.302, 10.216], [-0.097, 3.206, 10.27], [0.066, 11.354, 10.246], [0.076, 8.498, 10.392], [-3.887, 9.507, 11.243], [-4.064, 13.096, 11.946], [-3.952, 5.427, 11.947], [-6.921, 7.234, 12.032], [-0.947, 3.9, 12.399], [1.0, 7.622, 12.394], [-2.106, 8.906, 12.444], [-5.603, 10.21, 12.441], [0.286, 10.174, 13.117], [-1.579, 6.385, 13.024], [-0.429, 1.424, 13.165], [1.436, 4.996, 13.143], [-4.686, 7.746, 13.184], [-2.927, 11.24, 13.29], [-3.584, 14.1, 14.589], [-4.21, 5.1, 14.695], [0.897, 7.58, 14.891], [-0.958, 3.944, 14.937], [-2.283, 8.77, 14.978], [-5.515, 10.206, 14.941], [-2.215, 5.903, 15.263], [0.592, 10.863, 15.408], [2.054, 5.639, 15.407], [-0.008, 9.596, 15.428], [-1.127, 6.775, 15.359], [3.229, 8.318, 15.414], [-2.644, 12.117, 15.404], [-5.287, 7.021, 15.416], [-0.06, 1.861, 15.452], [1.299, 4.47, 15.477], [-4.578, 8.226, 15.49], [-3.234, 10.824, 15.496], [-2.147, 13.487, 17.002], [-3.938, 9.552, 17.112], [0.705, 3.115, 17.088], [2.757, 6.935, 17.021], [-2.617, 4.42, 17.019], [-0.704, 8.277, 17.063], [-4.512, 12.132, 17.083], [-6.493, 8.283, 17.079], [1.918, 9.565, 17.03], [0.072, 5.727, 17.175], [-1.313, 10.888, 17.028], [-3.34, 6.93, 17.112], [-2.615, 12.133, 18.634], [-4.57, 8.239, 18.688], [-0.041, 1.841, 18.643], [1.987, 5.697, 18.66], [0.606, 10.85, 18.614], [-1.312, 6.978, 18.632], [-5.247, 6.99, 18.661], [-3.219, 10.848, 18.659], [1.316, 4.433, 18.688], [3.226, 8.292, 18.633], [-1.98, 5.695, 18.614], [0.006, 9.573, 18.613], [-3.563, 14.079, 19.446], [-5.506, 10.208, 19.452], [-0.996, 3.773, 19.408], [0.972, 7.633, 19.4], [-4.238, 5.055, 19.403], [-2.283, 8.91, 19.422], [-2.906, 11.492, 20.907], [-4.879, 7.624, 20.925], [-0.355, 1.19, 20.891], [1.605, 5.059, 20.909], [0.306, 10.213, 20.878], [-1.641, 6.341, 20.86], [-3.877, 13.432, 21.676], [-5.852, 9.577, 21.676], [-1.318, 3.132, 21.661], [0.614, 7.002, 21.645], [-0.652, 12.152, 21.662], [-2.589, 8.285, 21.67], [-5.173, 10.843, 21.675], [-3.257, 14.718, 21.679], [1.276, 8.264, 21.643], [-0.682, 4.406, 21.66], [-1.945, 9.556, 21.667], [-3.881, 5.683, 21.66], [-4.436, 12.104, 23.254], [-6.615, 8.323, 23.258], [1.957, 9.548, 23.272], [-0.152, 5.758, 23.234], [-1.291, 10.848, 23.295], [-3.12, 6.946, 23.239], [0.653, 3.18, 23.236], [2.522, 6.943, 23.214], [-0.623, 8.33, 23.211], [-2.631, 4.358, 23.248], [-3.937, 9.52, 23.238], [-1.92, 13.457, 23.228]]}}], "notes_on_the_results": {"notes": ["in cells 1, 2 and 3 the two interfaces together are rich in the semiconductor's anions, as the search could choose among a face's endings and add atoms; a real contact with fewer to draw on could have another barrier", "the relaxation of cell 3 stopped before it had settled, so those values aren't a fully relaxed interface's", "at electron barriers under 0.04 eV the Fermi level is inside r²SCAN's own conduction band, whose electrons may hold the barrier up", "in all of its cells the two crystals have mixed, so the interface isn't abrupt: the barrier there is that of the mixed layer found, and not of the contact's own crystal and face, and the interface energy includes the heat of that reaction, as far as this thin cell and short search let it go", "the search could add or remove atoms at the chemical potentials given, as if from a reservoir, and the interface energy includes what that gained; had the two crystals been their only source, with pure elements left over, the same cells would give 2.00 J/m², or less if those elements reacted in turn"]}, "run_times": ["structure search with the learned potential PET-MAD, 3 runs (212 to 225 atoms): 1,348 to 1,677 s each on 16 vCPUs (AMD EPYC).", "r²SCAN relaxation in our DFT code, 3 runs (212 to 225 atoms): 455 to 1,632 s each on 16 vCPUs (AMD EPYC, Intel Xeon).", "r²SCAN single point in our DFT code (212 atoms): 730 s on 16 vCPUs (AMD EPYC).", "r²SCAN single point in our DFT code, 2 runs (213 to 225 atoms): 269 to 484 s each on 16 vCPUs (AMD EPYC)."]}